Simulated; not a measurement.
{"formula": "Cd2Ge2As3P", "space_group": "C2", "property": "Raman spectrum", "method": {"name": "harmonic modes at Γ, from force constants by displacements in r²SCAN+rVV10, and Born charges and Raman tensors by perturbation theory in r²SCAN, with Placzek's formula for a powder's areas at 532 nm and 300 K, off resonance", "program": "The DFT code, with our own scripts for the modes, their symmetries and their areas", "known_error": "In our tests on 40 insulators, half of 110 measured Raman lines were met within 1.4%, and nine in ten within 7%."}, "notes": ["Strongest means of largest area. Widths aren't calculated, and a narrow line may stand taller.", "Stability away from Γ wasn't calculated."], "caution": "Some of these results are doubtful; see the notes after them.", "structure": {"cell": {"a": 12.538, "b": 5.921, "c": 5.879, "beta": 117.47}, "sites": [["Cd", "4c", 0.1205, 0, 0.8608], ["Ge", "4c", 0.1236, 0.5125, 0.3781], ["As", "2a", 0, 0.2878, 0], ["As", "4c", 0.2505, 0.2608, 0.7244], ["P", "2b", 0, 0.7225, 0.5]], "relaxed_in": "r²SCAN+rVV10", "starting_structure": "a calculated one from the Open Quantum Materials Database"}, "values": {"lines_allowed_by_symmetry": 21, "strongest_line_cm-1": null, "strongest_line_percent_of_area": null, "strongest_line_efficiency_1e-9_per_cm_per_sr": null, "total_efficiency_1e-9_per_cm_per_sr": null, "lines": [{"frequency_cm-1": 48, "symmetry": "A", "area_percent_of_strongest": null, "kinetic_energy_and_motion": "Cd 64%, As 27%"}, {"frequency_cm-1": 49, "symmetry": "B", "area_percent_of_strongest": null, "kinetic_energy_and_motion": "Cd 65%, As 25%"}, {"frequency_cm-1": 75, "symmetry": "B", "area_percent_of_strongest": null, "kinetic_energy_and_motion": "Cd 46%, Ge 31%, As 21%"}, {"frequency_cm-1": 75, "symmetry": "A", "area_percent_of_strongest": null, "kinetic_energy_and_motion": "Cd 76%"}, {"frequency_cm-1": 96, "symmetry": "A", "area_percent_of_strongest": null, "kinetic_energy_and_motion": "As 38%, Ge 36%, Cd 25%"}, {"frequency_cm-1": 102, "symmetry": "B", "area_percent_of_strongest": null, "kinetic_energy_and_motion": "Ge 46%, Cd 25%, As 21%"}, {"frequency_cm-1": 159, "symmetry": "B", "area_percent_of_strongest": null, "kinetic_energy_and_motion": "Cd 47%, Ge 30%, As 23%"}, {"frequency_cm-1": 163, "symmetry": "A", "area_percent_of_strongest": null, "kinetic_energy_and_motion": "Cd 42%, Ge 35%, As 21%"}, {"frequency_cm-1": 191, "symmetry": "B", "area_percent_of_strongest": null, "kinetic_energy_and_motion": "As 84%"}, {"frequency_cm-1": 194, "symmetry": "A", "area_percent_of_strongest": null, "kinetic_energy_and_motion": "As 58%, Ge 24%, Cd 18%"}, {"frequency_cm-1": 200, "symmetry": "B", "area_percent_of_strongest": null, "kinetic_energy_and_motion": "As 77%, Cd 20%"}, {"frequency_cm-1": 201, "symmetry": "A", "area_percent_of_strongest": null, "kinetic_energy_and_motion": "As 69%, Cd 31%"}, {"frequency_cm-1": 216, "symmetry": "A", "area_percent_of_strongest": null, "kinetic_energy_and_motion": "Ge 44%, As 42%"}, {"frequency_cm-1": 223, "symmetry": "B", "area_percent_of_strongest": null, "kinetic_energy_and_motion": "As 80%; stretches Ge–As"}, {"frequency_cm-1": 255, "symmetry": "A", "area_percent_of_strongest": null, "kinetic_energy_and_motion": "Ge 53%, As 47%; stretches Ge–As"}, {"frequency_cm-1": 259, "symmetry": "B", "area_percent_of_strongest": null, "kinetic_energy_and_motion": "Ge 53%, As 45%; stretches Ge–As"}, {"frequency_cm-1": 267, "symmetry": "B", "area_percent_of_strongest": null, "kinetic_energy_and_motion": "As 51%, Ge 48%; stretches Ge–As"}, {"frequency_cm-1": 270, "symmetry": "A", "area_percent_of_strongest": null, "kinetic_energy_and_motion": "Ge 51%, As 49%; stretches Ge–As"}, {"frequency_cm-1": 286, "symmetry": "B", "area_percent_of_strongest": null, "kinetic_energy_and_motion": "P 88%"}, {"frequency_cm-1": 339, "symmetry": "A", "area_percent_of_strongest": null, "kinetic_energy_and_motion": "P 78%, Ge 18%; stretches Ge–P"}, {"frequency_cm-1": 361, "symmetry": "B", "area_percent_of_strongest": null, "kinetic_energy_and_motion": "P 79%, Ge 20%; stretches Ge–P"}], "optical_modes_by_where_symmetry_allows_them": {"Raman and infrared": "10A + 11B"}, "mean_electronic_permittivity": 13.23}, "ground_state": {"method": "r²SCAN+rVV10", "program": "dft", "energy_above_hull_meV_per_atom": 2, "magnetic_order": "none"}, "notes_on_the_results": {"notes": ["In r²SCAN+rVV10 the least direct gap is only 0.44 eV, which is too small for us to rely on a response of third order. So the lines' areas are unsettled, and nothing that rests on them counts as a value.", "Its lines under 50 cm⁻¹ aren't counted among the strongest, in the shares or in the efficiencies. They lie close to the laser's own line, and their areas go nearly as the inverse square of an unsure frequency. As calculated, and in percent of the strongest line above 50 cm⁻¹, those areas are 4 at 48 and 8 at 49 cm⁻¹.", "By the unsettled areas, the line of largest area above 50 cm⁻¹, at 216 cm⁻¹ and of symmetry A, has an efficiency of 7130 × 10⁻⁹ per cm and steradian, and 24% of the area of all the transverse lines above 50 cm⁻¹. Together, they have 29432 in the same unit.", "With a least direct gap of only 0.44 eV in r²SCAN+rVV10, the Raman strengths are rough, and in our test a gap of 1.2 eV gave ZnO the wrong strongest line. They grow fast as a gap narrows, so any error in the gap shows in them, and a laser of 2.33 eV that is near the real gap, or above it, gives other strengths, by resonance.", "Polar modes are given at their transverse frequencies, with only the Raman area that is scattered within about 15 cm⁻¹ of those. Their longitudinal and oblique waves scatter at other frequencies, up to 369 cm⁻¹, and are left out of the lines, the total and the shares.", "The remaining notes are on the crystal's structure and ground state.", "In r²SCAN+rVV10, a gap as narrow as this crystal's is often half the real one, or less."]}, "run_times": {"this_property": ["r²SCAN+rVV10 finite-difference Γ-point phonons with their ground state (8 atoms, 200 k-points): 9 s on one H100 GPU.", "r²SCAN DFPT permittivity and Born charges with their ground state (8 atoms, 200 k-points, further k-points of its own for the field's response): 14 min on 4 vCPUs (Intel Xeon 6975P-C).", "r²SCAN DFPT Raman tensors and χ⁽²⁾ with their ground state (8 atoms, 4×4×4 k-mesh, 7×7×7 k-mesh for the density and further k-points of its own for the field's response): 20 min on 16 vCPUs (AMD EPYC).", "Together these used 6.3 vCPU-hours and 9 s of an H100."]}}